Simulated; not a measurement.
{"formula": "DyPtSb", "space_group": "F-43m", "property": "orbital make-up of the electronic states", "method": {"name": "r²SCAN, with Löwdin's projections of the states", "program": "our DFT code", "known_error": "In our tests on 61 crystals, our DFT code and VASP agreed within 0.05 eV on a centre and 1 point on a share nine times in ten, but another choice of orbitals often changes a share by 10 to 60% of itself, and typically moves a centre by 0.1 eV, or by 0.3 for an early metal's d and 0.7 for a metal's p."}, "notes": ["Our DFT code projects the states on free atoms' orbitals, made orthogonal by Löwdin's method, and our own script averages over energy, so counts and shares are approximate.", "A shell's centre is the mean energy of the middle 80% of its filled states, over all its element's atoms, and its marks are the means around their 10% and 90% points. Its count includes its share of the bonds, so a formally empty shell has one too.", "Energies are from the valence-band top, and states are counted down to −12 eV, or −17 for Dy 5d, Sb 5s and Sb 5p. A shell may have gaps between its marks, so its centre is a mean and needn't be a level. Weight in a distant band can pull a mark far out, and the centre too.", "The shares of the highest filled and the lowest empty state are means over any states that are degenerate with them. Those within 0.3 eV can differ, since a flatter band nearby can outweigh that state.", "The rest of the states lies in shells that aren't named, such as most elements' outer s, or in no orbital, as between the atoms. At the lowest empty state it is so large that the named shells are a poor description. Most metals' empty p shells aren't projected on, so their neighbours' counts and shares take in part of that weight.", "The d shell of Dy is wide enough to take in part of the neighbours' states, so its weight in the filled states can be too high.", "These states are calculated without spin–orbit coupling, which would split Pt 5d and Sb 5p, and could mix or swap the make-up of the band edges.", "The remaining notes are on the crystal's structure and ground state.", "Dy is calculated as trivalent, with its 4f electrons held in the core, so their moment and levels are left out. Its PAW file is pslibrary's, regenerated with an added f projector that was set by agreement with VASP.", "The ground state's band edges weren't searched for again with spin–orbit coupling, so its gap with that may be too wide. The ground state's two gaps alone don't show whether spin–orbit coupling has inverted the bands.", "With spin–orbit coupling a gap in r²SCAN is usually too narrow, unless the bands are inverted, so it needn't be nearer the real one than the gap without.", "The ground state's values with spin–orbit coupling are our DFT code's without it, plus the changes that VASP finds in r²SCAN, since our DFT code can't add it with our PAW files that hold 4f electrons in the core."], "caution": "The crystal's structure or ground state is in some doubt; see the notes after the results.", "values": {"filled_shells": {"Dy 5d": {"electrons_per_atom": 2.2, "centre_eV": -3.08, "lower_mark_eV": null, "upper_mark_eV": -0.9}, "Pt 5d": {"electrons_per_atom": 9.0, "centre_eV": -3.85, "lower_mark_eV": -5.0, "upper_mark_eV": -2.3}, "Sb 5s": {"electrons_per_atom": 1.5, "centre_eV": -10.18, "lower_mark_eV": -10.8, "upper_mark_eV": -5.7}, "Sb 5p": {"electrons_per_atom": 3.6, "centre_eV": -3.49, "lower_mark_eV": -5.8, "upper_mark_eV": -1.2}}, "shares_within_0.3_eV_of_the_valence_band_top_percent": {"Dy 5d": 64, "Sb 5p": 23, "Pt 5d": 6, "the rest": 7}, "shares_within_0.3_eV_of_the_conduction_band_bottom_percent": {"Dy 5d": 41, "Pt 5d": 23, "Sb 5p": 19, "Sb 5s": 6, "the rest": 11}, "shares_of_the_highest_filled_state_percent": {"Dy 5d": 73, "Sb 5p": 17, "Pt 5d": 2, "the rest": 8}, "shares_of_the_lowest_empty_state_percent": {"Sb 5s": 50, "the rest": 50}}, "structure": {"cell": {"a": 6.568}, "sites": [["Dy", "4a", 0, 0, 0], ["Pt", "4c", 0.25, 0.25, 0.25], ["Sb", "4b", 0.5, 0.5, 0.5]], "relaxed_in": "r²SCAN", "starting_structure": "a calculated one from the Materials Project"}, "ground_state": {"method": "r²SCAN", "program": "our DFT code", "energy_above_hull_meV_per_atom": 0, "magnetic_order_without_4f_moments": "none"}, "notes_on_the_results": {"notes": ["Part of Dy 5d lies far down, among the s bands, which pull its lower mark down to −7.5 eV, so that isn't given as a value.", "The remaining notes are on the crystal's structure and ground state.", "Without spin–orbit coupling, a narrow gap in r²SCAN of a compound of Sb, Te, Hg or Tl can be too wide as well as too narrow."]}, "run_times": {"this_property": ["Our DFT code, r²SCAN single point with density of states (3 atoms, 8×8×8 k-mesh, 15×15×15 k-mesh for the density of states): 12 s on 4 vCPUs (AMD EPYC)."]}}